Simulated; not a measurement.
{"formula": "FeRh3Al4", "space_group": "P4/mmm", "property": "plasma frequency and Fermi velocity", "method": {"name": "r²SCAN", "program": "The DFT code and BoltzTraP2 26.3.1", "known_error": "In our tests on 28 metals, its plasma frequencies missed the measured ones by 13% in the median and were mostly too high, most of all in the magnets Fe and FeSn, at 1.7 and 2.6 times the measured."}, "notes": ["BoltzTraP2 interpolated the bands from 266 irreducible k-points. The sums over the Fermi surface are at 300 K, without spin–orbit coupling. The plasma frequency is Drude's, unscreened. All electrons are taken to have one mean free path λ, which isn't calculated. Correlations that make electrons heavier are left out.", "These are the figures of the magnetic order that is given, and can change much with that order.", "The remaining notes are on the crystal's structure and ground state.", "r²SCAN puts the magnetic metals Cr, Fe and Co too low in energy beside many of their compounds, so one that has been made can seem unstable, most of all where that element is among its competing phases.", "r²SCAN can give a metal moments that are too large, or that the real one lacks, and can choose the wrong order."], "caution": "The crystal's structure or ground state is in some doubt; see the notes after the results.", "structure": {"cell": {"a": 2.939, "c": 11.983}, "sites": [["Fe", "1a", 0, 0, 0], ["Rh", "1b", 0, 0, 0.5], ["Rh", "2g", 0, 0, 0.2494], ["Al", "2h", 0.5, 0.5, 0.1201], ["Al", "2h", 0.5, 0.5, 0.3733]], "relaxed_in": "r²SCAN", "starting_structure": "a calculated one from the Alexandria database"}, "values": {"plasma_frequency_eV": 3.87, "rms_fermi_velocity_1e5_m_per_s": 7.25, "resistivity_times_mean_free_path_1e-16_ohm_m2": 25.7, "lowest_plasma_frequency_eV": 3.82, "highest_plasma_frequency_eV": 3.89, "resistivity_times_mean_free_path_along_best_axis_1e-16_ohm_m2": 24.0, "resistivity_times_mean_free_path_along_worst_axis_1e-16_ohm_m2": 26.7, "spin_polarisation_of_current_percent": 13}, "ground_state": {"method": "r²SCAN", "program": "dft", "energy_above_hull_meV_per_atom": 13, "magnetic_order": "ferrimagnetic", "kind_of_order_is_decided_in_this_method": false}, "notes_on_the_results": {"notes": ["The plasma frequency is 3.89 eV in the ab plane and 3.82 along c, with a root mean square of 3.87.", "The resistivity times λ is 26.7 × 10⁻¹⁶ Ω m² in the ab plane and 24.0 along c, with a harmonic mean of 25.7.", "The mean plasma frequency is 2.91 eV for the majority spin and 2.55 eV for the minority spin, which add in squares. In these sums the two spins have 0.07 and 0.07 states per eV and atom, with root-mean-square velocities of 7.73 and 6.74 × 10⁵ m/s. With one relaxation time, the current's spin polarisation is 13%, in favour of the majority spin.", "The remaining notes are on the crystal's structure and ground state.", "The magnetic order is undecided, since the lowest states are too close to rank with confidence."]}, "run_times": {"this_property": ["r²SCAN single point with band energies, 5 runs (16 atoms, 432 k-points, spin-polarised): from 30 s (bands at 50 k-points) to 52 s (bands at 320 k-points) on 16 vCPUs (AMD EPYC), summing to 3.6 min.", "BoltzTraP2, band interpolation and Boltzmann transport, 3 runs (16 atoms): from 13 s (22 bands, 105 irreducible k-points) to 14 s (22 bands, 266 irreducible k-points) on 4 vCPUs (Intel Xeon), summing to 41 s.", "Together these used 60 vCPU-minutes."]}}